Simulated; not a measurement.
{"formula": "KCl", "space_group": "Fm-3m", "property": "the electronic and static permittivities, Born charges and optical vibrations at Γ", "method": {"name": "the dielectric response, starting from the crystal as relaxed in BLYP", "program": "our DFT code", "run_in": "BLYP", "as_run": ["Our DFT code calculated the response to a field and the vibrations at Γ by perturbation theory in BLYP, for the relaxed crystal."], "by_quantity": ["birefringence: BLYP, of the electrons alone, at long wavelengths; in size", "refractive index: BLYP, of the electrons alone, at long wavelengths"], "in_general": "Perturbation theory gives the electronic permittivity and, except in most magnets, the Born charges. Where it can't take the ground state's functional, another stands in. Harmonic vibrations give the ions' part. Against measurements, r²SCAN's electronic permittivity was typically 5% off (HSE06's 2%), at worst 31% high or 66% low, and the top frequency 3%. Across 120 crystals, r²SCAN's static permittivity was typically 4% off below 20, and 21% above. Our DFT code gives the electrons' response and force constants. A repeat uses VASP. Our own scripts take slopes where runs give only forces or Berry phases, impose symmetry and sum rules, find the modes, and apply Gonze and Lee's formulas."}, "notes": ["Our DFT code calculated the response to a field and the vibrations at Γ by perturbation theory in BLYP, for the relaxed crystal."], "structure": {"cell": {"a": 6.469}, "sites": [["K", "4a", 0, 0, 0], ["Cl", "4b", 0.5, 0.5, 0.5]], "relaxed_in": "BLYP", "starting_structure": "a measured one from the Crystallography Open Database"}, "values": {"electronic_permittivity": 2.23, "static_permittivity": 5.8, "refractive_index": 1.495, "birefringence": 0, "lowest_optical_vibration_at_Γ_in_cm⁻¹": 118, "highest_vibration_at_Γ_without_the_longitudinal_shift_in_cm⁻¹": 118, "highest_vibration_at_Γ_with_the_longitudinal_shift_in_cm⁻¹": 190}, "notes_on_the_results": {"notes": ["Electronic permittivity ε∞, with the ions held: 2.23. Well below the gap and above the vibrations, the mean gives a refractive index of 1.495.", "Born charges in e, as means over directions: K +1.13, Cl −1.13.", "Static permittivity, with the ions free and the cell held: 5.80. The ions' part comes from the vibration at 118 cm⁻¹, whose kinetic energy is 52% Cl and 48% K.", "Optical vibrations at Γ, without the longitudinal shift, in cm⁻¹: 118* (×3). Those marked * are infrared-active. With the field that a long polar wave brings, the highest frequency in any direction is 190 cm⁻¹."]}, "run_times": {"this_calculation": ["Our DFT code, BLYP DFPT Γ-point phonons, permittivity and Born charges with their ground state (2 atoms, 5×5×5 k-mesh): 3 s on 4 vCPUs (Intel Xeon)."]}}